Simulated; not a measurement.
{"formula": "MgCu2Al", "space_group": "P6_3/mmc", "property": "optical response and colour of a metal", "method": {"name": "r²SCAN", "program": "dft", "known_error": "In our tests on 21 metals, its reflectance near 633 nm missed the measured one by 4 percentage points in the median, but by 19 to 28 in copper, TiN and AuAl₂, and in an earlier test by 38 in VN."}, "notes": ["The spectrum is that of independent particles, without local fields or spin–orbit coupling. The free electrons' damping isn't calculated, but taken as 0.1 eV. The transitions between bands are smeared by 0.1 eV, and their lifetimes, which would smooth peaks and dips, are left out.", "A reflectance is a flat surface's at normal incidence, and the colour is that of its mirror reflection in daylight. They and ε are means over polarisations. The film is free-standing and has that mean ε, and the sunlight is AM1.5G. The sphere is far smaller than the wavelength, and a value for a range is a mean over photon energy. The dip is the lowest clear local minimum from 390 to 750 nm, and its place is only rough.", "r²SCAN puts the filled d bands of Cu too high, so any transitions from them begin too low, in a true metal by some tenths of an eV.", "The lowest plasmon is taken as the first energy at which ε₁ rises through zero with an ε₂ under 2, or under 5 if that zero is sharp. The strongest peak of energy loss can lie far higher. Over 8 eV ε₁ often grazes zero, so the plasmon can be many eV wide, and another zero could have counted. Its energy hasn't been tested against measurement."], "caution": "The crystal's structure or ground state is in some doubt; see the notes after the results.", "structure": {"cell": {"a": 4.154, "c": 7.872}, "sites": [["Mg", "2c", "1/3", "2/3", 0.25], ["Cu", "4f", "1/3", "2/3", 0.5824], ["Al", "2a", 0, 0, 0]], "relaxed_in": "r²SCAN", "starting_structure": "a guess, made by putting other elements into a known structure and scaling its cell"}, "values": {"unscreened_plasma_energy_of_free_electrons_eV": 7.32, "least_unscreened_plasma_energy_over_polarisations_eV": 6.13, "polarisation_of_plasmon_and_onset": "across c", "lowest_plasmon_eV": 14.23, "interband_onset_eV": null, "reflectance_percent": {"450 nm": 60, "550 nm": 71, "633 nm": 63, "650 nm": 61}, "permittivity_at_633_nm": {"ε1": -4.5, "ε2": 30}, "dip_in_reflectance": {"wavelength_nm": 420, "reflectance_percent": 48}, "interband_ε2": {"0.5 eV": 19, "0.75 eV": 16, "1 eV": 9.7, "1.25 eV": 8.3, "1.5 eV": 14, "2 eV": 30, "3 eV": 9.4, "5 eV": 4.4}, "plasmonic_quality_−ε1/ε2_at_633_nm": 0.15, "colour_CIELAB": {"L*": 87, "a*": -8, "b*": 8, "C*": 11}, "sunlight_absorbed_by_an_opaque_piece_percent": 30, "daylight_through_a_10_nm_film_percent": 18, "width_of_hyperbolic_range_eV": 0.22, "absorption_of_a_small_sphere_in_water_um2_per_um3": {"400 to 700 nm": 17, "700 to 1350 nm": 5.1}, "mean_interband_ε2_from_800_to_2500_nm": 13}, "ground_state": {"method": "r²SCAN", "program": "dft", "energy_above_hull_meV_per_atom": 46, "magnetic_order": "none"}, "notes_on_the_results": {"notes": ["The free electrons' plasma energy is 7.32 eV (7.8 across c and 6.1 along c). The plasmon is given for light polarised across c, where the crystal conducts best. That polarisation's ε₁ first rises through zero at 2.93 eV, but with an ε₂ of 8.3 that is too damped to count as a plasmon. The lowest zero that is sharp, or has little loss, is the plasmon at 14.23 eV.", "Up to 8 eV, the mean ε₂ of the transitions between bands has local peaks of 30 at 2.0 eV and 15 at 3.3 eV. For light polarised across c, the ε₂ of the transitions between bands is already over 1 at 0.3 eV, the lowest energy that is looked at, so no onset is given. A clear window, in which it stays under 1 just above the plasmon, is looked for only where the plasmon lies under 5 eV.", "At 633 nm, depending on the polarisation, it reflects 60% across c and 67% along c, a contrast of 7 points.", "Between 0.5 and 5 eV, a small sphere of it in water absorbs with its most prominent peak at 2.83 eV, where its cross-section for each volume is 33 μm² per μm³ and ε is −2.8 + 7.4i for the polarisation that absorbs most. By 5 eV that cross-section has risen further, to 114. The sphere's plasmon needs ε₁ near −3.5 and a small ε₂.", "From 1.26 eV to 1.48 eV the crystal is hyperbolic: ε₁ is negative for one polarisation and positive for another, and in both larger in size than ε₂. The loss matters least at 1.35 eV, where ε is −24 + 11i across c and 16 + 13i along c. Its lower end is set by the positive ε₁, and just beyond it ε is 8.9 + 9.0i along c. Its upper end is set by the positive ε₁, and just beyond it ε is 21 + 22i along c.", "The remaining notes are on the crystal's structure and ground state.", "The crystal's relaxation moved far from the starting structure."]}, "run_times": {"this_property": ["r²SCAN single point with independent-particle optics (8 atoms, 726 k-points, 90 bands, k·p interpolation between the k-points): 1.9 min on 4 vCPUs (Intel Xeon)."]}}